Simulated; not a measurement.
{"formula": "Sc2Ru4Ga3", "space_group": "C2/m", "property": "optical response and colour of a metal", "method": {"name": "r²SCAN", "program": "dft", "known_error": "In our tests on 21 metals, its reflectance near 633 nm missed the measured one by 4 percentage points in the median, but by 19 to 28 in copper, TiN and AuAl₂, and in an earlier test by 38 in VN."}, "notes": ["The spectrum is that of independent particles, without local fields or spin–orbit coupling. The free electrons' damping isn't calculated, but taken as 0.1 eV. The transitions between bands are smeared by 0.1 eV, and their lifetimes, which would smooth peaks and dips, are left out.", "A reflectance is a flat surface's at normal incidence, and the colour is that of its mirror reflection in daylight. They and ε are means over polarisations. The film is free-standing and has that mean ε, and the sunlight is AM1.5G. The sphere is far smaller than the wavelength, and a value for a range is a mean over photon energy.", "The lowest plasmon is taken as the first energy at which ε₁ rises through zero with an ε₂ under 2, or under 5 if that zero is sharp. The strongest peak of energy loss can lie far higher. Over 8 eV ε₁ often grazes zero, so the plasmon can be many eV wide, and another zero could have counted. Its energy hasn't been tested against measurement."], "structure": {"cell": {"a": 7.904, "b": 4.331, "c": 8.019, "beta": 97.45}, "sites": [["Sc", "4i", 0.3093, 0, 0.7764], ["Ru", "4i", 0.0405, 0, 0.3571], ["Ru", "4i", 0.3494, 0, 0.1066], ["Ga", "2a", 0, 0, 0], ["Ga", "4i", 0.3584, 0, 0.4163]], "relaxed_in": "r²SCAN", "starting_structure": "a calculated one from the Alexandria database"}, "values": {"unscreened_plasma_energy_of_free_electrons_eV": 2.71, "least_unscreened_plasma_energy_over_polarisations_eV": 2.23, "polarisation_of_plasmon_and_onset": "in the direction in which the crystal conducts best", "lowest_plasmon_eV": 15.94, "interband_onset_eV": null, "reflectance_percent": {"450 nm": 48, "550 nm": 49, "633 nm": 51, "650 nm": 52}, "permittivity_at_633_nm": {"ε1": 3.5, "ε2": 20}, "interband_ε2": {"0.5 eV": 50, "0.75 eV": 38, "1 eV": 31, "1.25 eV": 32, "1.5 eV": 31, "2 eV": 19, "3 eV": 15, "5 eV": 12}, "colour_CIELAB": {"L*": 76, "a*": 0, "b*": 1, "C*": 1}, "sunlight_absorbed_by_an_opaque_piece_percent": 46, "daylight_through_a_10_nm_film_percent": 23, "width_of_hyperbolic_range_eV": 0.0, "absorption_of_a_small_sphere_in_water_um2_per_um3": {"400 to 700 nm": 12, "700 to 1350 nm": 4.2}, "mean_interband_ε2_from_800_to_2500_nm": 35}, "ground_state": {"method": "r²SCAN", "program": "dft", "energy_above_hull_meV_per_atom": 43, "magnetic_order": "none"}, "notes_on_the_results": {"notes": ["The free electrons' plasma energy is 2.71 eV (3.2 along a, 2.6 along b and 2.2 perpendicular to the ab plane). The plasmon is given for light polarised in the direction in which the crystal conducts best. That polarisation's ε₁ first rises through zero at 0.61 eV, but with an ε₂ of 45 that is too damped to count as a plasmon. The lowest zero that is sharp, or has little loss, is the plasmon at 15.94 eV.", "For light polarised in the direction in which the crystal conducts best, the ε₂ of the transitions between bands is already over 1 at 0.3 eV, the lowest energy that is looked at, so no onset is given. A clear window, in which it stays under 1 just above the plasmon, is looked for only where the plasmon lies under 5 eV.", "At 633 nm, by axis, ε is −2.3 + 19i at 47° from c, 5.0 + 21i along b and 7.8 + 19i at 39° from a. Depending on the polarisation, the reflectance runs from 48 to 55%, a contrast of 6 points by the unrounded values.", "The absorption of a small sphere of it in water has no strong, clear peak between 0.5 and 5 eV, but rises to 44 μm² per μm³ by 5 eV. The sphere's plasmon needs ε₁ near −3.5 and a small ε₂.", "From 1.53 eV to 2.09 eV, ε₁ is negative for one polarisation and positive for another, and that is the widest of several such stretches. But to count as hyperbolic it has to be larger in size than ε₂ in both, and no such range is 0.05 eV wide. Within that stretch it comes nearest at 1.76 eV, where ε is −4.4 + 24i at 36° from c and 6.6 + 22i at 29° from a."]}, "run_times": {"this_property": ["r²SCAN single point with independent-particle optics (9 atoms, 484 k-points, 135 bands, k·p interpolation between the k-points): 2.6 min on 4 vCPUs (AMD EPYC)."]}}